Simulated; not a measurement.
{"what": "The least recoil energy that knocks Br off a surface, as in sputtering and in the ion step of plasma atomic layer etching", "surface": "Si(100)-(2×1), with one H on each dimer atom, then modified (H replaced by Br: 1 in the cell, or 0.8 per nm²)", "kick": "It's given to the Br atom, along the outward normal.", "series": "Other records change the material, its ending, the modifier, its coverage, the kicked atoms or the angle.", "method": "Born–Oppenheimer molecular dynamics in plane-wave PAW DFT, with r²SCAN in VASP, a cutoff of 400 eV and no dipole correction. It has a shifted 2×2 mesh, Gaussian smearing of 0.08 eV, whose free energy it follows, and the PAW files Br, H and Si.", "search": "The kicked atoms are given one common velocity, and the rest start still, at 0 K. Velocity Verlet moves them on VASP's forces, with no thermostat and a time step that keeps each move under about 0.1 Å. As bonds stretch, the electrons are solved again from spin-polarised starts, and a lower state is taken. A trial near the threshold then goes back to about where that state became the lower. The energy that it still gains is added to the outward motion of the kicked atoms and their ligands. A trial ends once the leading atom has turned back, or has come clear, with whatever it carries, by 2.5 Å more than the covalent radii's sum and at least 4 Å, or by 0.8 Å less once it's over the whole slab and pulled by under 0.2 eV/Å. One that does neither in 1.6 ps or 700 steps, or that nears the slab's next image, counts as not leaving. One that is clear counts as leaving if it has energy to spare. That is its kinetic energy along the normal, less the binding that remains and the numerical drift of the total energy, of which a hot molecule, or one with atoms that weren't kicked, is charged only its rise's share. The binding comes from the slab and the fragment calculated apart, each neutral and as it stands. Kicks are tried until one that takes it off and one that doesn't lie within 6%. That assumes that a stronger kick never does less, which can fail where the atom runs into others or can take them with it. Where that seemed likely, a weaker kick was tried too.", "limits": "This is one site and one direction, and counts only the first flight. What leaves is taken to be neutral, and the electrons stay in their lowest state that was found. Their total spin is free to change, which a real flight may be too quick for, and would then cost more. There are no vibrations, which would spread the threshold, and no spin–orbit coupling, which would lower it for a heavy open-shell atom. It isn't the ion energy at which sputtering begins, since an ion passes on only part of its energy, and that has to be turned outwards.", "check_against_measurements": "Three thresholds in r²SCAN were checked against electron-beam damage. A threshold's largest part is the energy to free an atom, which was checked by 24 elements' cohesive energies, without zero-point or spin–orbit terms. In r²SCAN those are a mean of 0.36 eV (6%) off, and the differences between elements 0.51 eV (25%), of which 94% have the right sign. The three thresholds meet the marks that were set beforehand, but those differences miss theirs, of 20%, so a comparison between elemental solids is rough. Its bonds to other elements weren't checked.", "slab": "BrH₂₃Si₅₆, over 118 Å². The slab was cut from the bulk crystal, with 7 atomic layers and an H-capped back. The lowest 2 layers and their H are held. Of the surface before its modification: This is the flat monohydride, whereas a wafer that was last cleaned in HF is rougher and richer in H. The modified layer is the lowest, in r²SCAN+rVV10 in our DFT code, of those that learned potentials proposed after 4,527 trial structures. A plasma leaves a layer that is less ordered, and often thicker. Its lattice is r²SCAN+rVV10's, from our DFT code. Its free atoms were relaxed in r²SCAN in VASP, to a largest force of 0.03 eV/Å.", "threshold_in_r²SCAN": {"eV": 4.8, "between_eV": [4.665, 4.922], "found": "where the spare energy vanishes, by interpolation", "the_Br_leaves_just_above_it_as": "Br", "ratio_to_the_frozen_removal_energy": 1.31}, "the_kicked_atoms": {"about": "In r²SCAN, before the kick. Bonds are judged by distance, up to 1.25 times the covalent radii's sum, but none is counted between a compound's cations, and only one for an H on a non-metal. Bader's charges scatter by about 0.1 e between like atoms, and divide a bond between the host's own atoms unreliably.", "kicked_mass_Da": 79.9, "depth_of_the_Br_under_the_highest_atom_Å": 0.0, "bonds_to_the_rest_Å": {"Br–Si": [2.25]}, "Bader_charges_e": {"the_kicked_Br": -0.68, "mean_of_the_atoms_that_hold_it": {"Si": 0.46}}, "the_slab's_gap_on_these_k_points_eV": 1.7}, "frozen_removal_energy": {"about": "The energy to take the kicked atoms far away with every atom frozen, theirs and the slab's, as single points on the r²SCAN structure. The slab and the free atoms are each neutral, and each the lowest that a few starting spins led to. The other methods start from r²SCAN's electronic states, and only rVV10 has long-range dispersion. Nothing relaxes, so it's more than a desorption energy.", "eV": {"r²SCAN": 3.67, "r²SCAN+rVV10": 3.78, "PBEsol": 3.86, "RPBE": 3.36, "HSE06": 3.62}, "the_methods": "agree that it costs energy", "spread_eV": 0.51, "spread_%_of_r²SCAN's": 13.8, "moments_in_r²SCAN_μB": {"free Br": 1, "the slab that is left": 1.0}}, "trials_in_r²SCAN": [{"kick_eV": 4.665, "outcome": "Br comes clear, but would fall back", "after_fs": 153, "steps_calculated": 70, "highest_rise_Å": 2.82, "kinetic_energy_along_the_normal_eV": 0.37, "binding_that_remains_eV": 0.52, "spare_eV": -0.19, "gained_by_changes_of_spin_state_eV": 0.01, "drift_of_the_total_energy_%_of_the_kick": 0.8}, {"kick_eV": 4.922, "outcome": "Br leaves", "after_fs": 139, "steps_calculated": 64, "highest_rise_Å": 2.9, "kinetic_energy_along_the_normal_eV": 0.67, "binding_that_remains_eV": 0.47, "spare_eV": 0.16, "gained_by_changes_of_spin_state_eV": 0.01, "drift_of_the_total_energy_%_of_the_kick": 0.8}, {"kick_eV": 5.432, "outcome": "Br leaves", "after_fs": 122, "steps_calculated": 56, "highest_rise_Å": 2.98, "kinetic_energy_along_the_normal_eV": 1.27, "binding_that_remains_eV": 0.39, "spare_eV": 0.84, "gained_by_changes_of_spin_state_eV": 0.02, "drift_of_the_total_energy_%_of_the_kick": 0.8}], "the_slowest_flight_that_left": {"about": "In r²SCAN, after the kick of 4.922 eV. The rise, the kinetic energy and the pull are along the normal, for the centre of mass of the kicked atoms with any ligands that hung on them, less any that have broken away. Their moment is that within the PAW spheres, which hold only part of it.", "columns": ["fs", "rise_Å", "kinetic_energy_eV", "the_cell's_potential_energy_eV", "pull_back_eV_per_Å", "moment_μB"], "rows": [[16.19, 0.54, 4.12, 0.74, 2.15, 0.0], [33.79, 1.05, 3.0, 1.68, 2.12, 0.0], [53.59, 1.54, 2.03, 2.59, 1.86, 0.0], [77.79, 2.01, 1.25, 3.37, 1.4, 0.0], [110.79, 2.52, 0.81, 3.76, 0.51, 0.41]], "hardest_pull_eV_per_Å": 2.21, "at_a_rise_of_Å": 0.74, "as_Br_comes_clear": {"angle_from_the_normal_deg": 19, "kinetic_energy_of_its_sideways_motion_eV": 0.08, "kinetic_energy_of_the_slab_eV": 0.38, "largest_move_of_an_atom_of_the_slab_Å": 0.34}}, "least_energy_of_a_particle_that_could_give_the_kick": {"about": "By the kinematics of one elastic head-on collision, from the r²SCAN threshold. They hold only for one direct hit from behind the atom, as by an electron that has crossed a thin foil, and aren't thresholds for a plasma's ions.", "an_ion_eV": {"He": 26.4, "Ne": 7.46, "Ar": 5.4, "Kr": 4.81, "Xe": 5.11}, "an_electron_keV": 152.0}, "tests_of_the_method": {"The frozen removal energy in r²SCAN on a Γ-centred 3×3 mesh": {"eV": 3.67, "difference_eV": 0.0, "difference_%": 0.0}}, "structure": {"about": "In Å, with atoms counted from 0.", "cell": [[10.872, 0.0, 0.0], [0.0, 10.872, 0.0], [0.0, 0.0, 25.0]], "symbols": ["Si", "Si", "Si", "Si", "Si", "Si", "Si", "Si", "Si", "Si", "Si", "Si", "Si", "Si", "Si", "Si", "H", "H", "H", "H", "H", "H", "H", "H", "H", "H", "H", "H", "H", "H", "H", "H", "Si", "Si", "Si", "Si", "Si", "Si", "Si", "Si", "Si", "Si", "Si", "Si", "Si", "Si", "Si", "Si", "Si", "Si", "Si", "Si", "Si", "Si", "Si", "Si", "Si", "Si", "Si", "Si", "Si", "Si", "Si", "Si", "Si", "Si", "Si", "Si", "Si", "Si", "Si", "Si", "H", "H", "H", "Br", "H", "H", "H", "H"], "positions": [[5.436, 5.436, 2.928], [8.154, 8.154, 2.928], [5.436, 0.0, 2.928], [8.154, 2.718, 2.928], [0.0, 5.436, 2.928], [2.718, 8.154, 2.928], [0.0, 0.0, 2.928], [2.718, 2.718, 2.928], [9.513, 6.795, 4.287], [1.359, 9.513, 4.287], [9.513, 1.359, 4.287], [1.359, 4.077, 4.287], [4.077, 6.795, 4.287], [6.795, 9.513, 4.287], [4.077, 1.359, 4.287], [6.795, 4.077, 4.287], [4.63, 4.63, 2.006], [6.242, 6.242, 2.006], [7.348, 7.348, 2.006], [8.959, 8.959, 2.006], [4.632, 10.068, 2.0], [6.239, 0.804, 2.0], [7.35, 1.914, 2.0], [8.957, 3.522, 2.0], [0.804, 6.239, 2.0], [10.068, 4.632, 2.0], [3.522, 8.957, 2.0], [1.914, 7.35, 2.0], [0.806, 0.806, 2.006], [10.066, 10.066, 2.006], [1.912, 1.912, 2.006], [3.524, 3.524, 2.006], [8.177, 5.414, 5.642], [0.025, 8.129, 5.643], [8.13, 0.024, 5.643], [10.848, 2.741, 5.643], [2.695, 5.459, 5.644], [5.413, 8.178, 5.643], [2.74, 10.849, 5.642], [5.458, 2.695, 5.643], [1.36, 6.794, 7.086], [4.075, 9.513, 7.083], [1.36, 1.36, 6.916], [4.077, 4.077, 6.918], [6.794, 6.794, 6.916], [9.514, 9.512, 6.913], [6.794, 1.36, 7.083], [9.513, 4.08, 7.083], [0.002, 5.434, 8.487], [2.721, 8.153, 8.487], [0.003, -0.005, 8.229], [2.718, 2.718, 8.233], [5.437, 5.436, 8.234], [8.159, 8.151, 8.229], [5.43, 0.004, 8.481], [8.15, 2.724, 8.481], [4.157, 6.717, 9.727], [6.86, 9.429, 9.71], [3.999, 1.438, 9.728], [6.716, 4.156, 9.729], [9.437, 6.869, 9.726], [1.285, 9.59, 9.727], [9.597, 1.295, 9.711], [1.437, 3.997, 9.727], [3.227, 4.928, 10.946], [5.945, 7.647, 10.95], [2.212, 0.507, 10.949], [4.93, 3.224, 10.951], [7.648, 5.943, 10.949], [10.368, 8.658, 10.943], [8.663, 10.363, 10.895], [0.508, 2.209, 10.95], [10.717, 8.309, 12.349], [2.594, 0.127, 12.339], [5.308, 2.846, 12.342], [8.052, 10.971, 12.978], [10.99, 2.588, 12.338], [8.028, 5.563, 12.339], [5.567, 8.036, 12.337], [2.847, 5.308, 12.337]], "held_atoms": [0, 1, 2, 3, 4, 5, 6, 7, 8, 9, 10, 11, 12, 13, 14, 15, 16, 17, 18, 19, 20, 21, 22, 23, 24, 25, 26, 27, 28, 29, 30, 31], "kicked_atoms": [75], "direction_of_the_kick": [0, 0, 1], "moves_of_over_0.2_Å_by_the_end_of_the_trial_at_4.922_eV": {"Si 50": [-0.13, 0.02, 0.24], "Si 53": [-0.02, 0.13, 0.25], "Si 57": [-0.05, 0.05, 0.3], "Si 62": [-0.05, 0.05, 0.29], "Si 69": [0.09, -0.09, 0.32], "Si 70": [0.09, -0.09, 0.19], "H 72": [0.09, -0.09, 0.31], "Br 75": [0.31, -0.31, 2.9], "H 78": [-0.09, -0.13, 0.13]}}, "run_times": ["r²SCAN relaxation in VASP (80 atoms): 642 s on 32 vCPUs (AMD EPYC).", "single point in VASP (r²SCAN), 7 runs (79 to 80 atoms): 85 to 372 s each on 32 vCPUs (AMD EPYC).", "single points of a free atom or molecule in VASP, in several spin states (r²SCAN) (1 atoms): 54 s on 16 vCPUs (AMD EPYC).", "a leg of a r²SCAN trajectory in VASP, 3 runs (80 atoms): 2,548 to 4,266 s each on 32 vCPUs (AMD EPYC, Intel Xeon).", "single points in VASP (r²SCAN, r²SCAN+rVV10, PBEsol, RPBE), 2 runs (79 to 80 atoms): 225 to 286 s each on 32 vCPUs (AMD EPYC, Intel Xeon).", "single points of a free atom or molecule in VASP, in several spin states (r²SCAN, r²SCAN+rVV10, PBEsol, RPBE) (1 atoms): 83 s on 16 vCPUs (AMD EPYC).", "r²SCAN single point in VASP, with Bader's charges by critic2 (80 atoms): 85 s on 32 vCPUs (AMD EPYC).", "single points in VASP (r²SCAN, HSE06), 2 runs (79 to 80 atoms): 557 to 646 s each on 32 vCPUs (AMD EPYC).", "single points of a free atom or molecule in VASP, in several spin states (r²SCAN, HSE06) (1 atoms): 62 s on 16 vCPUs (Intel Xeon)."]}